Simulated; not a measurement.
{"film": "amorphous In–Ga–Zn oxide (In:Ga:Zn = 2:1:3)", "defect": "an oxygen vacancy", "method": "Plane-wave PAW DFT in VASP 6.6.1, with the potentials In_d, Ga_d_GW, Zn, O and H, at 450 eV, in a periodic amorphous cell of about 72 metal atoms, made self-consistent at the one k-point (¼, ¼, ¼). Each run begins with a rough one in PBEsol, which in a charged cell gives a BRMIX warning, as it starts from neutral atoms. Every run is a single point at a structure that r²SCAN relaxed in our DFT code, in a cell that a learned potential had quenched. A defect's structure is a minimum from a search about one site. It needn't be the lowest there, nor its charge the stable one. The cell has one defect for about 100 O, and a uniform background cancels any charge. Its O are matched to the perfect film's by the least movement, which also names any vacant site, and a distance from the defect is from the nearest of that site and its H. The O K edge is the absorption of X-rays by one O's 1s electron, in the dipole approximation, as the mean of three polarisations. The cell is made self-consistent, without spin, with a whole 1s electron or half of one taken from that O and from the cell, in the meta-GGA r²SCAN or LAK. With that density held, the empty levels are found at four special k-points. A line's energy is its level, plus the cost in total energy of the whole hole in the same functional, plus one constant for each method, which puts crystalline ZnO's highest peak at 537.6 eV, the median of seven published spectra, which span 1.1 eV. Lines are Gaussians, 1 eV wide at half height, and there are no vibrations or excitations of a second electron. Everything is for 528 to 548 eV. The edge is where the cross-section first reaches 0.25 Mb, the mean energy is weighted by it, and a peak is a maximum that stands out by 3% of the highest. An initial-state shift is the depth of r²SCAN's 1s level with no hole, less the mean in the perfect cell. For that, the levels of the half of the atoms that lie furthest from the defect are aligned with the perfect cell's. The O is the hydroxyl's, or at a vacancy the one within 4 Å whose level the vacancy changes most, up or down. It's compared with the O at the same site of the perfect film. A film's spectrum would be the mean over all its O. The initial-state shifts aren't corrected for the charged defect's periodic images or background. In, Ga and Zn count as bonded to O within 2.65, 2.35 and 2.5 Å, and to H within 2.45, 2.2 and 2.25, and H to O within 1.3.", "film's_making": "The film is modelled by 7 cubic, periodic and stoichiometric cells of 162 atoms, with no surface and no hydrogen of their own. A learned potential cooled each from a melt, at 10 K/ps from 1,900 to 700 K, at no pressure. 3 more of this film's cells were dropped for beginning to crystallise. r²SCAN relaxed the cells to zero pressure, though a cube keeps a shear stress of about 1 GPa, and aged them: it put a vacancy (neutral, and +2) or a proton at each O, or a hydride beside each metal atom, relaxed, undid that and relaxed again, and kept any form that was over 0.04 eV lower with no O–O or metal–metal bond. A wider search can still find lower ones. A sputtered or ALD film isn't made so, and its structure may differ.", "known_errors": "At three sites in r²SCAN with a whole hole, a 3×3×3 mesh in place of the four k-points changed the cross-section by 1% on average, and moved the edge and peaks by at most 0.1 eV, though a faint peak can come or go. No larger cell was tried, and no second code has repeated a spectrum.", "lab_check": "Six measured peaks of crystalline β-Ga₂O₃, In₂O₃ and Mg(OH)₂ were compared with our nearest ones. On the scale that we had fixed beforehand, from the highest peaks of ZnO and MgO, r²SCAN's with a whole hole were 1.0 eV off on average, or 30% of the peaks' spacing, which misses our bar of 15%. That matched different peaks of MgO, so after seeing the spectra we set the scale here on ZnO alone. On it the miss is 0.5 eV (15%) with a whole hole in either functional, which is no fresh test. Half a hole does as well on the oxides, but gives no separate first peak in the hydroxide. The heights weren't checked, and we found no measured spectrum of a film like these or of a defect.", "series": "O K edges: oxygen vacancies in amorphous In–Ga–Zn oxide (In:Ga:Zn = 2:1:3)", "cell": {"name": "cell 1, site 143, from a later search", "atoms_with_no_defect": "In24 Ga12 Zn36 O90", "side_Å": 12.56, "film's_density_g/cm³": 6.06}, "charge": "+2", "metals_about_the_vacant_site_in_the_perfect_film": "InZn3", "atoms_within_4_Å_of_the_defect_or_described_below,_by_their_numbers_in_this_cell,_xyz_in_Å": "the vacant site: 0.00 0.00 0.00; Zn 46: -0.19 0.48 -1.87; O 99: -1.12 1.60 -0.56; Zn 50: -0.17 1.51 1.39; O 81: 1.66 -0.07 -1.39; O 85: 1.53 0.31 1.60; In 1: -0.87 -2.38 -0.26; Zn 43: 2.44 -0.75 0.23; O 119: -0.49 -1.51 -2.14; O 132: 1.37 -2.45 -0.20; O 126: -1.90 0.63 2.00; O 139: -2.63 -1.31 0.17; Zn 38: 0.97 -1.33 2.58; O 118: -0.58 -2.38 1.88; In 0: -2.98 0.82 0.11; Zn 58: 1.47 -2.01 -2.14; Zn 59: 2.48 1.56 -1.80; O 72: -0.05 3.54 1.09; O 159: 0.36 1.80 3.31; O 79: 1.03 2.40 -2.84; O 91: -1.42 0.67 -3.54; In 12: -1.95 -1.29 3.13", "O": "atom 79", "is": "the most changed O within 4 Å", "neighbours_(and_how_many_O_each_metal_has)": "Zn at 1.94 Å (4 O), Zn at 1.97 Å (4 O), In at 2.08 Å (5 O), Zn at 2.47 Å (5 O)", "from_the_defect_Å": 3.86, "in_the_perfect_film": "Zn at 1.95 Å (4 O), Zn at 1.99 Å (4 O), Zn at 2.08 Å (4 O), In at 2.27 Å (6 O)", "moved_from_there_Å": 0.36, "initial-state_shift_in_r²SCAN_eV": -0.47, "of_which_the_change_from_the_perfect_film_eV": -0.64, "absorption_in_the_perfect_film": {"cross-section_in_Mb_at_every_0.5_eV_from_528_eV": {"r²SCAN, whole hole": "0.00 0.00 0.00 0.00 0.00 0.02 0.06 0.19 0.42 0.75 1.10 1.08 0.85 0.82 0.85 0.85 0.80 0.68 0.66 0.66 0.52 0.39 0.40 0.47 0.49 0.48 0.48 0.46 0.44 0.45 0.47 0.46 0.43 0.41 0.37 0.33 0.32 0.34 0.37 0.41 0.44", "r²SCAN, half a hole": "0.00 0.00 0.00 0.00 0.02 0.06 0.13 0.25 0.39 0.67 1.04 1.11 1.01 1.00 0.99 0.98 0.94 0.92 0.96 0.80 0.56 0.51 0.56 0.58 0.57 0.58 0.56 0.54 0.54 0.55 0.55 0.53 0.51 0.47 0.41 0.38 0.39 0.41 0.44 0.47 0.47", "LAK, whole hole": "0.00 0.00 0.00 0.00 0.00 0.02 0.07 0.21 0.44 0.76 1.10 1.05 0.81 0.80 0.83 0.81 0.75 0.65 0.63 0.63 0.50 0.38 0.39 0.45 0.47 0.47 0.47 0.44 0.43 0.44 0.45 0.44 0.42 0.40 0.36 0.33 0.32 0.33 0.36 0.39 0.42"}, "peaks_in_eV_(and_Mb)": {"r²SCAN, whole hole": "533.2 (1.15), 535.1 (0.85), 539.9 (0.49)", "r²SCAN, half a hole": "533.3 (1.13), 536.9 (0.96), 540.4 (0.58)", "LAK, whole hole": "533.2 (1.13), 534.9 (0.83), 539.9 (0.47)"}, "edge_eV": {"r²SCAN, whole hole": 531.66, "r²SCAN, half a hole": 531.51, "LAK, whole hole": 531.61}, "mean_energy_eV": {"r²SCAN, whole hole": 538.4, "r²SCAN, half a hole": 538.5, "LAK, whole hole": 538.35}}, "absorption_with_the_defect": {"cross-section_in_Mb_at_every_0.5_eV_from_528_eV": {"r²SCAN, whole hole": "0.00 0.00 0.00 0.00 0.02 0.07 0.17 0.31 0.44 0.58 0.72 0.75 0.76 0.71 0.70 0.75 0.81 0.89 0.88 0.77 0.65 0.60 0.62 0.63 0.62 0.56 0.50 0.47 0.45 0.43 0.40 0.36 0.35 0.32 0.29 0.28 0.27 0.26 0.26 0.27 0.28", "r²SCAN, half a hole": "0.00 0.00 0.01 0.02 0.06 0.13 0.23 0.32 0.46 0.65 0.71 0.74 0.75 0.75 0.78 0.80 0.94 1.04 0.98 0.88 0.80 0.77 0.80 0.84 0.79 0.71 0.67 0.63 0.59 0.54 0.49 0.45 0.41 0.37 0.35 0.33 0.31 0.31 0.31 0.31 0.32", "LAK, whole hole": "0.00 0.00 0.00 0.01 0.03 0.08 0.18 0.32 0.43 0.58 0.71 0.74 0.75 0.70 0.68 0.71 0.77 0.87 0.85 0.73 0.62 0.58 0.60 0.62 0.60 0.53 0.47 0.45 0.45 0.42 0.39 0.36 0.35 0.31 0.28 0.27 0.26 0.25 0.26 0.26 0.28"}, "peaks_in_eV_(and_Mb)": {"r²SCAN, whole hole": "533.9 (0.76), 536.7 (0.91), 539.4 (0.63)", "r²SCAN, half a hole": "536.5 (1.04), 539.5 (0.84)", "LAK, whole hole": "533.9 (0.75), 536.7 (0.88), 539.4 (0.62)"}, "edge_eV": {"r²SCAN, whole hole": 531.28, "r²SCAN, half a hole": 531.11, "LAK, whole hole": 531.24}, "mean_energy_eV": {"r²SCAN, whole hole": 538.23, "r²SCAN, half a hole": 538.41, "LAK, whole hole": 538.19}}, "change_from_the_perfect_film_eV": {"edge": {"r²SCAN, whole hole": -0.37, "r²SCAN, half a hole": -0.4, "LAK, whole hole": -0.37}, "mean energy": {"r²SCAN, whole hole": -0.17, "r²SCAN, half a hole": -0.09, "LAK, whole hole": -0.16}}, "run_times": ["r²SCAN ground state, with core levels and field gradients, in VASP, 2 runs (161 to 162 atoms): 613 to 709 s each on 16 vCPUs (AMD EPYC).", "r²SCAN single point with a core hole, and its absorption at that density, in VASP, 2 runs (161 to 162 atoms): 1,917 to 2,026 s each on 16 vCPUs (AMD EPYC, Intel Xeon).", "r²SCAN single point with half a core hole, and its absorption at that density, in VASP, 2 runs (161 to 162 atoms): 1,305 to 2,010 s each on 16 vCPUs (AMD EPYC, Intel Xeon).", "LAK single point with a core hole, and its absorption at that density, in VASP, 2 runs (161 to 162 atoms): 2,018 to 2,232 s each on 16 vCPUs (AMD EPYC, Intel Xeon).", "LAK ground state, with core levels and field gradients, in VASP, 2 runs (161 to 162 atoms): 606 to 1,227 s each on 16 vCPUs (AMD EPYC)."]}